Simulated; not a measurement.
{"material": "amorphous Si₃₉Se₅₀Te₁₁", "family": "selector and phase-change alloys", "design": {"base": "Se", "second": "Si", "second_percent": 39, "third": "Te", "third_percent": 11, "fourth": null, "fourth_percent": 0}, "nominal_atomic_percent": {"Se": 50.0, "Si": 39.0, "Te": 11.0}, "method": "One cell of this glass, which learned potentials quenched from the melt and DFT then relaxed. One cell's values scatter about the glass's. The melts were cooled under a load, which was chosen to bring six trial glasses near their measured densities. So fast a quench leaves more disorder than a real glass has, and the composition may really crystallise or unmix. VASP then calculated the cells in r²SCAN+rVV10 at one k-point, without spin. A cell counts as relaxed if no force is over 0.15 eV/Å. A learned potential proposes how the ions follow a strain or a field, and directions in which it slides are pinned. That can leave one cell's modulus a fifth too high. The moduli are Voigt's averages, an upper bound. Neighbours are counted within 0.4 Å of the sum of their covalent radii but not across four-membered rings, and their means are over the atoms. The mean bond length averages each kind of bond's median. The formation energy is from the elements' crystals and molecules, whose runs had their own cutoff and k-meshes, with no correction. The electrons' responses are plain r²SCAN's. The spectrum is of independent electrons on a finer mesh, with the empty bands raised by HSE06's shift. Tauc's line is fitted where α is 100,000 to 400,000 per cm. The index is at 1550 nm, from that spectrum alone. The index leaves out the defects' absorption, below the Tauc gap or under 0.25 eV in r²SCAN. A nearly gapless cell's index can be a fifth from the others'.", "check_against_measurements": {"summary": "Against measurements on chalcogenide films and glasses, this method's mean error, and its root-mean-square error in a change, were: density 3% low and 4% (32 cases, and 1 with no value); Young's modulus 14% low and 20% (32 cases); index 7% high and 11% (18 cases); dielectric constant κ 4% high and 24% (8 cases, and 2 with no value); Tauc gap 22% low and 29% (27 cases). Over amorphous materials of all sorts, they were 1% high and 2% for 50 bond lengths, and 1% high and 13% for 53 coordination numbers. Between like materials the Tauc gap did no better than predicting no change. There were too few cases to judge dielectric constant κ. No formation energy or thermal conductivity was compared.", "properties": {"density": {"bar": "met", "least_change_taken_as_resolved": "10%"}, "Young's modulus": {"bar": "missed, with an error in a change of 20%, against a bar of 13% and 44% for predicting no change", "least_change_taken_as_resolved": "22%"}, "refractive index": {"bar": "missed, with an error in a change of 11%, against a bar of 3.5% and 22% for predicting no change", "least_change_taken_as_resolved": "13%"}, "mean bond length": {"bar": "missed, with an error in a change of 2.7% among films, against a bar of 2% and 22% for predicting no change", "least_change_taken_as_resolved": "4%"}, "mean coordination number": {"bar": "missed, with an error in a change of 13% (15% among films), against a bar of 10% and 69% for predicting no change", "least_change_taken_as_resolved": "17%"}}, "failed": {"Tauc gap, between like materials": "an error in a change of 29%, against a bar of 9% and 24% for predicting no change"}}, "atoms_in_the_cell": {"Se": 50, "Si": 39, "Te": 11}, "density_g_per_cm3": 3.492, "youngs_modulus_gpa": 20.262, "mean_coordination": 2.78, "mean_bond_length_angstrom": 2.34, "formation_energy_ev_per_atom": -0.302, "bulk_modulus_gpa": 12.991, "shear_modulus_gpa": 8.17, "failures": [], "structure_from_the_learned_potential": {"cubic_cell_side_angstrom": 14.549, "positions_angstrom": {"Se": [[11.771, 8.419, 9.299], [1.654, 0.549, 4.247], [9.737, 5.813, 10.385], [13.885, 11.492, 8.944], [11.647, 3.25, 11.748], [0.608, 7.91, 7.534], [8.849, 3.268, 6.906], [4.325, 1.101, 1.619], [9.89, 12.344, 2.421], [11.394, 8.399, 1.353], [12.849, 12.107, 5.051], [8.03, 7.963, 2.481], [12.501, 3.893, 6.116], [12.316, 10.074, 12.774], [5.266, 2.264, 12.961], [6.903, 4.615, 4.012], [2.454, 12.538, 0.757], [12.438, 6.874, 12.583], [2.123, 0.553, 7.795], [3.245, 13.9, 12.171], [10.808, 9.307, 4.704], [5.263, 1.651, 9.397], [5.251, 4.761, 7.114], [2.981, 6.948, 12.5], [2.547, 5.911, 9.302], [13.629, 13.206, 1.936], [9.607, 0.479, 9.465], [13.569, 5.244, 9.534], [8.926, 1.696, 3.289], [11.215, 0.418, 5.86], [9.745, 12.697, 12.24], [4.753, 12.896, 3.695], [13.369, 0.613, 8.949], [4.18, 10.294, 12.778], [4.907, 7.459, 4.582], [8.843, 7.915, 13.148], [1.713, 3.936, 6.185], [5.266, 6.161, 0.969], [6.185, 12.86, 0.113], [4.732, 1.838, 5.357], [0.858, 1.229, 0.213], [5.101, 8.561, 8.404], [8.417, 10.089, 9.435], [13.475, 2.604, 2.768], [2.532, 3.803, 2.658], [6.194, 5.731, 10.645], [4.783, 9.84, 1.868], [7.993, 6.872, 7.471], [10.571, 5.098, 3.054], [11.323, 0.797, 0.433]], "Si": [[9.048, 12.09, 6.212], [3.433, 3.505, 12.292], [3.439, 8.783, 3.384], [10.483, 13.003, 10.065], [7.262, 9.043, 7.744], [12.717, 9.945, 5.808], [8.648, 3.895, 2.719], [11.414, 4.416, 9.753], [10.679, 11.622, 4.493], [3.962, 5.45, 11.048], [2.407, 5.113, 13.765], [6.286, 6.543, 2.97], [5.022, 0.562, 11.38], [9.845, 6.762, 1.68], [5.989, 6.451, 8.474], [3.19, 10.418, 0.319], [1.894, 7.5, 2.204], [3.082, 5.631, 1.368], [11.327, 1.036, 8.082], [11.061, 8.373, 13.632], [13.136, 7.003, 8.155], [13.436, 0.846, 1.303], [4.949, 12.447, 12.754], [9.349, 5.817, 14.137], [9.978, 11.402, 8.352], [9.144, 1.392, 5.59], [0.176, 8.696, 5.397], [3.9, 0.464, 3.756], [2.504, 1.787, 5.943], [4.458, 13.382, 1.482], [0.697, 3.178, 1.423], [11.714, 12.212, 13.315], [11.556, 13.117, 0.994], [12.116, 10.298, 8.072], [3.083, 2.171, 9.08], [12.839, 13.202, 10.045], [3.173, 4.228, 7.919], [11.007, 3.278, 7.721], [10.799, 5.297, 12.356]], "Te": [[11.659, 6.295, 6.235], [14.49, 6.845, 3.681], [7.181, 10.438, 5.668], [7.514, 14.104, 6.146], [13.758, 13.377, 12.384], [1.574, 2.324, 11.083], [6.571, 13.174, 10.981], [14.507, 4.948, 14.358], [1.09, 9.039, 0.369], [8.074, 3.743, 0.243], [2.1, 10.297, 4.918]]}}, "structure_relaxed_by_dft": {"cubic_cell_side_angstrom": 14.527, "positions_angstrom": {"Se": [[11.649, 8.392, 9.276], [1.7, 0.435, 4.297], [9.721, 5.731, 10.354], [13.861, 11.387, 8.994], [11.673, 3.2, 11.699], [0.575, 7.92, 7.571], [8.88, 3.296, 6.873], [4.299, 1.071, 1.61], [9.84, 12.373, 2.43], [11.402, 8.395, 1.35], [12.826, 12.103, 5.057], [8.027, 7.951, 2.442], [12.518, 3.928, 6.049], [12.321, 10.07, 12.746], [5.224, 2.305, 13.026], [6.89, 4.626, 4.009], [2.458, 12.52, 0.726], [12.472, 6.844, 12.549], [2.246, 0.499, 7.848], [3.22, 13.94, 12.155], [10.761, 9.312, 4.7], [5.29, 1.871, 9.486], [5.242, 4.775, 7.082], [2.903, 6.946, 12.478], [2.541, 5.919, 9.247], [13.611, 13.119, 1.904], [9.616, 0.488, 9.433], [13.568, 5.234, 9.521], [8.847, 1.7, 3.278], [11.155, 0.368, 5.81], [9.711, 12.642, 12.182], [4.813, 12.816, 3.646], [13.372, 0.558, 8.856], [4.142, 10.282, 12.721], [4.922, 7.468, 4.571], [8.875, 7.878, 13.098], [1.712, 3.857, 6.161], [5.228, 6.122, 0.959], [6.188, 12.826, 0.042], [4.771, 1.802, 5.322], [0.859, 1.228, 0.231], [5.078, 8.58, 8.357], [8.362, 10.151, 9.404], [13.495, 2.517, 2.852], [2.585, 3.77, 2.677], [6.139, 5.776, 10.643], [4.757, 9.804, 1.849], [7.992, 6.892, 7.487], [10.569, 5.099, 3.063], [11.314, 0.791, 0.459]], "Si": [[9.04, 12.109, 6.186], [3.419, 3.552, 12.325], [3.422, 8.771, 3.392], [10.481, 12.982, 10.023], [7.24, 9.051, 7.723], [12.681, 9.931, 5.797], [8.635, 3.911, 2.727], [11.425, 4.37, 9.711], [10.656, 11.631, 4.485], [3.91, 5.456, 11.031], [2.353, 5.13, 13.782], [6.278, 6.542, 2.945], [5.001, 0.64, 11.383], [9.852, 6.751, 1.67], [5.966, 6.464, 8.456], [3.178, 10.402, 0.297], [1.871, 7.494, 2.228], [3.049, 5.625, 1.401], [11.323, 1.025, 8.023], [11.094, 8.348, 13.598], [13.086, 6.999, 8.18], [13.431, 0.803, 1.331], [4.904, 12.443, 12.689], [9.402, 5.792, 14.105], [9.967, 11.394, 8.306], [9.112, 1.403, 5.561], [0.162, 8.703, 5.43], [3.938, 0.399, 3.746], [2.556, 1.716, 5.959], [4.479, 13.337, 1.441], [0.711, 3.141, 1.498], [11.673, 12.188, 13.3], [11.523, 13.082, 0.995], [12.073, 10.257, 8.051], [3.087, 2.209, 9.091], [12.83, 13.157, 10.01], [3.165, 4.221, 7.881], [11.046, 3.278, 7.655], [10.827, 5.257, 12.314]], "Te": [[11.598, 6.3, 6.27], [14.458, 6.861, 3.704], [7.186, 10.439, 5.643], [7.484, 14.098, 6.169], [13.686, 13.42, 12.363], [1.568, 2.358, 11.097], [6.489, 13.186, 10.877], [14.434, 4.93, 14.459], [1.073, 9.015, 0.373], [8.072, 3.766, 0.237], [2.117, 10.272, 4.977]]}}, "run_times": ["melt and quench on a learned NEP in LAMMPS, and an anneal on PET-MAD-S 1.6, 6 runs (100 atoms): 926 to 1,283 s each on 4 vCPUs (AMD EPYC).", "r²SCAN+rVV10 relaxation in VASP, 6 runs (100 atoms): 409 to 8,945 s each on 16 vCPUs (AMD EPYC, Intel Xeon).", "r²SCAN response to a field in VASP, 4 runs (100 atoms): 1,078 to 2,800 s each on 16 vCPUs (AMD EPYC, Intel Xeon).", "r²SCAN+rVV10 force constants in VASP, 4 runs (100 atoms): 448 to 676 s each on 16 vCPUs (AMD EPYC, Intel Xeon).", "r²SCAN+rVV10 elastic constants in VASP, 6 runs (100 atoms): 820 to 2,094 s each on 16 vCPUs (AMD EPYC, Intel Xeon).", "HSE06 levels in VASP, 4 runs (100 atoms): 137 to 233 s each on 16 vCPUs (AMD EPYC, Intel Xeon).", "r²SCAN optical spectrum in VASP, 4 runs (100 atoms): 402 to 779 s each on 16 vCPUs (AMD EPYC, Intel Xeon)."]}